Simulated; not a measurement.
{"material": "amorphous La₅₀Ta₅₀ oxide", "nominal_atomic_percent": {"La": 16.67, "O": 66.67, "Ta": 16.67}, "how_its_cells_were_made": "The learned potential PET-MAD-S 1.6 cooled 6 melts of about 102 atoms (starting temperature 4000 to 4400 K) at 87 to 97 K/ps, with its pressure corrected to DFT's, to 45% of their starting temperature, and then to 300 K in a few ps. VASP, in r²SCAN+rVV10 without spin, then relaxed each glass's atoms and volume at 0 K. Springs kept the hot anions from pairing. So fast a quench leaves more disorder than a real glass has, and the composition may really crystallise or unmix.", "cell": "Number 2 of 6. One cell's values scatter about the glass's.", "atoms_in_the_cell": {"La": 17, "O": 68, "Ta": 17}, "structure": {"method": "A learned potential's quench, last relaxed in r²SCAN+rVV10 by our DFT code.", "cubic_cell_side_angstrom": 11.366, "positions_angstrom": {"La": [[1.27, 6.22, 8.6], [4.28, 7.94, 7.86], [5.57, 10.49, 1.83], [6.98, 6.84, 5.02], [7.38, 8.56, 9.95], [0.95, 3.0, 6.6], [3.15, 4.08, 10.98], [8.45, 0.92, 8.51], [9.21, 9.1, 2.74], [8.45, 4.08, 11.01], [9.11, 4.94, 7.16], [9.34, 5.1, 3.09], [6.64, 3.01, 3.18], [11.1, 9.9, 10.22], [0.34, 6.76, 5.07], [3.57, 7.56, 4.53], [3.74, 0.81, 4.64]], "O": [[4.47, 6.39, 0.63], [5.39, 6.9, 3.1], [5.17, 9.07, 9.67], [2.63, 4.63, 6.78], [3.8, 1.94, 9.81], [7.47, 9.9, 7.63], [7.44, 4.69, 4.57], [8.77, 10.77, 10.38], [7.45, 1.59, 10.72], [5.11, 0.07, 6.59], [6.1, 11.19, 4.12], [11.34, 5.28, 6.91], [7.94, 0.52, 6.08], [2.71, 7.6, 2.34], [9.15, 7.66, 7.92], [4.92, 11.26, 10.99], [10.33, 4.3, 9.33], [1.85, 10.98, 10.88], [9.67, 8.46, 0.47], [5.52, 1.71, 1.34], [2.82, 3.83, 1.83], [3.79, 9.81, 3.42], [1.58, 6.12, 0.15], [8.05, 9.15, 5.22], [8.65, 2.43, 1.44], [6.6, 8.5, 0.9], [5.58, 3.72, 10.64], [3.63, 9.32, 0.83], [6.02, 1.22, 8.78], [6.85, 6.23, 10.73], [0.62, 10.81, 2.87], [9.4, 6.46, 5.2], [1.21, 2.33, 11.31], [4.85, 5.93, 5.81], [9.86, 1.96, 10.47], [10.85, 9.1, 5.77], [3.33, 10.78, 8.51], [2.29, 2.72, 4.6], [10.07, 10.44, 7.99], [1.37, 8.88, 4.04], [2.24, 7.47, 6.8], [0.01, 4.49, 3.99], [2.4, 5.53, 4.11], [6.43, 6.75, 8.07], [2.71, 0.27, 1.98], [8.87, 2.52, 3.93], [10.82, 7.21, 2.58], [0.28, 1.63, 8.42], [7.98, 10.98, 1.73], [9.8, 10.99, 4.26], [3.4, 2.11, 6.88], [0.62, 2.3, 2.52], [4.09, 5.85, 9.3], [7.93, 7.13, 2.72], [1.6, 3.96, 9.24], [7.6, 4.28, 8.87], [2.69, 8.33, 10.01], [2.03, 10.99, 5.57], [11.25, 7.57, 10.05], [1.06, 8.73, 0.92], [10.09, 5.48, 0.67], [5.33, 3.99, 7.73], [5.42, 8.81, 5.79], [10.73, 0.16, 0.82], [4.94, 2.99, 4.79], [7.09, 4.87, 1.67], [9.57, 2.58, 6.7], [11.35, 1.09, 5.4]], "Ta": [[0.09, 2.84, 9.77], [5.58, 1.79, 10.81], [0.39, 10.56, 4.82], [9.43, 1.36, 5.19], [3.47, 10.13, 10.35], [1.06, 1.01, 1.34], [4.24, 1.04, 8.12], [6.52, 10.39, 5.78], [8.88, 0.79, 0.56], [4.3, 4.17, 6.21], [1.75, 3.94, 3.35], [11.02, 7.12, 0.62], [2.16, 9.61, 2.4], [5.96, 5.3, 9.17], [2.93, 7.41, 0.48], [9.21, 9.16, 6.92], [6.38, 6.68, 1.53]]}}, "density": {"method": "The volume that VASP's r²SCAN+rVV10 gave after the learned potential's quench.", "known_error": "It was 4% from the measured density (root mean square) in 45 oxide glasses and dense films.", "g_per_cm3": 7.38}, "thermal_conductivity": {"method": "Calculated by the harmonic theory of Allen and Feldman, in r²SCAN+rVV10 without spin, by our plane-wave PAW DFT code. That relaxed the cell's atoms again at its volume, to 0.003 eV/Å, and found its force constants by perturbation theory, at 500 eV and Γ. They were interpolated to 4×4×4 wavevectors, with the long-ranged forces of the Born charges. A mode's diffusivity sums its couplings to the others by the heat flux, and we gave that sum's delta function a Gaussian's standard deviation of 0.94 meV, which is four spacings of the lower half of the modes. The modes have Bose–Einstein statistics, and the structure is frozen at every temperature. Anharmonicity, the long free paths of sound waves, any electrons' heat and a film's interfaces are left out.", "known_error": "It usually reads low, and it failed its check on films. For about 55 bulk oxide glasses at room temperature, it gave a median 0.8 of the measured value, and 0.65 to 1.1 for eight in ten. About a quarter of those were measured as diffusivities, which we multiplied by our own heat capacities. For 19 oxide and nitride films the median was 0.8 too, but that range was 0.5 to 1.6, and it predicted the changes between one laboratory's films no better than assuming none. In–Zn and In–Ga–Zn oxides read 0.45 to 0.75, and no oxide of Hf or Zr could be checked. Other temperatures are nearly unchecked, and the cold values can be much lower still, as Si₃N₄'s was at 100 K.", "at_300_k_w_per_m_k": 0.694, "along_x_y_and_z_at_300_k_w_per_m_k": [0.722, 0.651, 0.709], "by_temperature_w_per_m_k": {"100 K": 0.376, "150 K": 0.499, "200 K": 0.587, "250 K": 0.65, "300 K": 0.694, "400 K": 0.749, "500 K": 0.78, "600 K": 0.798}}, "dielectric_response": {"method": "Perturbation theory in r²SCAN+rVV10 by our DFT code, on a shifted 2×2×2 mesh, with the ions' part from the harmonic modes at Γ. One soft mode can dominate that part in a cell.", "known_error": "These weren't themselves checked against measurements. In 356 oxide cells both constants were a median 2% above those of a method in VASP, whose static constant erred by about 25% against measured oxides. That one was 1.6 to 1.8 times too high for five of nine films with much La or Zr, and only 0.4 to 0.6 of the four highest measured constants, those of Nb₂O₅, SrTa₂O₆, LaLuO₃ and a bismuth borate.", "electronic_dielectric_constant": 4.32, "static_dielectric_constant": 21.7, "mean_born_charges_e": {"La": 4.34, "O": -2.49, "Ta": 5.61}}, "run_times": ["r²SCAN+rVV10 relaxation, perturbation theory with a field and Allen–Feldman sums in our DFT code (102 atoms): 583 s on 16 vCPUs (AMD EPYC)."]}